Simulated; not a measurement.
{"formula": "V4CAs2", "space_group": "Pbam", "property": "magnetic moments under pressure", "method": {"name": "r²SCAN, from cells of slightly less and more volume with the shape and atoms relaxed, at 0 K", "program": "dft", "known_error": "In our tests of r²SCAN on three strongly magnetic metals, the net moment's fall with pressure was within 12% of the measured one in two of them, but three times too small in YFe₂, and in 29 crystals whose d ln m/d ln V was 1 or more, another meta-GGA found no magnetic order in half, and typically differed by a factor of two in the rest."}, "notes": ["The remaining notes are on the crystal's structure and ground state.", "r²SCAN can give a metal moments that are too large, or that the real one lacks, and can choose the wrong order."], "values": {"log_moment_slope_with_log_volume": 8.63, "hydrostatic_bulk_modulus_GPa": 149}, "structure": {"cell": {"a": 6.274, "b": 9.262, "c": 3.145}, "sites": [["V", "4g", 0.1308, 0.195, 0], ["V", "4h", 0.1854, 0.928, 0.5], ["C", "2a", 0, 0, 0], ["As", "4h", 0.0699, 0.6499, 0.5]], "relaxed_in": "r²SCAN", "starting_structure": "a calculated one from the Alexandria database"}, "ground_state": {"method": "r²SCAN", "program": "dft", "energy_above_hull_meV_per_atom": 44, "magnetic_order": "antiferromagnetic"}, "notes_on_the_results": {"notes": ["With 2% less and more volume (steps of 0.02 in ln V), and the shape and atoms relaxed, in the same magnetic order, the pressure changes by +3.16 and −2.78 GPa, which is a bulk modulus of 149 GPa. Each 1% of volume changes a by 0.14%, b by 0.36% and c by 0.51%.", "The integral of the spin density's size, which is 0.31 μB per atom, changes by −16.87% when squeezed and by +17.64% when stretched, so d ln m/d ln V is 8.63."]}, "run_times": {"this_property": ["r²SCAN relaxation in a fixed cell, 6 runs (28 atoms, 240 k-points, spin-polarised): from 80 s (2 steps) to 2.0 min (4 steps) on 16 vCPUs (AMD EPYC), summing to 10 min."]}}